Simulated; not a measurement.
{"layers_of": "N(CH3)3", "formula": "C3H9N", "series": "Only the coverage changes.", "face": "Mo(110)", "about": "Part of a network of reactions for the thermal atomic layer deposition of Mo on itself. The slab was cut from the crystal at rev-vdW-DF2's lattice (a = 3.149 Å), and is 6.7 Å thick, with its lowest 50% of atoms held. In rev-vdW-DF2's tests of this slab with Cl, CO and an adatom, a finer k-mesh than the energies' moved an energy of adsorption by up to 0.03 eV (1.5%), a wider cell (where the site was the same) by 0.02 eV (0.8%), and more held layers by 0.02 eV (0.9%), where the percentages are of those energies' mean size. ", "method": "Plane-wave PAW DFT in our DFT code. rev-vdW-DF2 made the structures and vibrations, from starts that learned potentials proposed, and r²SCAN+rVV10, optB88-vdW and RPBE are single points on those structures. optB88-vdW is close kin to rev-vdW-DF2, so their agreement shows little. RPBE has no dispersion, so it binds large fragments too weakly, to the slab and to each other. A star marks what is adsorbed. Energies are electronic, with no zero-point energy unless they say so. PET-MAD ran with D3 dispersion. The slab is Mo64, with its lowest 32 atoms held, in a cell of 1.12 nm² by 25 Å, with a dipole correction. Its k-mesh is 2×2 shifted for structures and 3×3 for energies, which are extrapolated from a Gaussian smearing of 0.2 eV. Each energy had a search for lower electronic states. rev-vdW-DF2's also tested for a magnet, and the other methods have spin only where it found one. Each layer is the lowest that was found with every copy whole and touching the slab, and with no atom of the slab over about 1.8 Å from its site. It has to repeat with the cell, so an order that doesn't fit is missed. Copies may not come within bonding distance, of about 1.25 single bonds, except by metal, Si or B atoms, or as bare P. Nothing here tests a layer against breaking up, or against a compound of the film.", "known_errors": ["Against 9 binding energies of H, O and small molecules on Ru, Rh and Ir, derived from measurements, the mean absolute error was 0.33 eV (29% of the mean size) in rev-vdW-DF2, 0.49 (43%) in r²SCAN+rVV10, 0.33 (29%) in optB88-vdW and 0.29 (25%) in RPBE. In rev-vdW-DF2, all of them were too strong. RPBE's error is mostly that of NH₃ and two alkanes, which it binds too weakly or not at all. In rev-vdW-DF2, 7 differences between them of over 0.2 eV (0.61 on average) were 25% off, and 100% had the right sign. So rev-vdW-DF2 missed our pass mark (0.2 eV and 25%, with differences under 50% off and 85% right in sign). Trends between faces are barely tested. No measured case had a halogen, a precursor or a large ligand, or was on Mo or a compound.", "Against the 7 densest layers seen in vacuum on Ru and Rh, the mean absolute error was 0.10 of a layer (17% of the mean size) in rev-vdW-DF2, 0.14 (23%) in r²SCAN+rVV10, 0.10 (17%) in optB88-vdW and 0.08 (14%) in RPBE. Ours end where one more molecule binds by under 30 kT, partly at assumed temperatures, and Cl's and Br's were 56% and 31% too dense in rev-vdW-DF2, though slow sticking may limit the measured ones. Against 2 measured falls of binding with coverage on Ru, the mean absolute error was 0.18 eV (41% of the mean size) in rev-vdW-DF2, 0.15 (34%) in r²SCAN+rVV10, 0.18 (40%) in optB88-vdW and 0.07 (16%) in RPBE. So rev-vdW-DF2 met our pass mark (20% in the layers, and 0.2 eV and 50% in the falls). No measured case was of a large ligand, or on Mo or a compound.", "For 42 random fragments and faces, a search twice as long from another seed differed by 0.010 eV a copy on average over 216 counts (4% of their mean change with coverage), and 0.24 at worst, where no atom of the slab had moved by over 0.8 Å. Where one had, it was 0.037 eV a copy on average over 69 counts (11% of their mean change with coverage), and 0.23 at worst.", "In 54 random cases with no spin in the narrower cells, VASP's r²SCAN+rVV10 gave the changes in a copy's mean energy with coverage within 0.011 eV of this program's on average (2.4% of their mean size), and 0.05 eV at worst."], "search": "At each count the learned potential PET-MAD began 64 to 96 relaxations, of ordered and random arrangements and of changes to the lowest. Another learned potential also ranked the lowest, with short anneals. DFT relaxed up to 4 of each count, and a lower one may exist.", "reaction": "N(CH3)3(g) → N(CH3)3*", "how_to_read": "A further copy's energy is the mean for those added since the row before. Structures have z from the clean slab's highest atom, and leave out H. Distances between copies leave out H.", "clean_face_in_rev-vdW-DF2": {"sides_Å": [[10.91, 0.0], [-3.64, 10.28]], "repeats_of_its_smallest_cell": 16, "work_function_eV": 4.84, "highest_atoms_Å": "Mo 0.00 0.00 -2.14; Mo -0.91 2.57 -2.14; Mo -1.82 5.14 -2.14; Mo -2.73 7.71 -2.14; Mo 2.73 0.00 -2.14; Mo 1.82 2.57 -2.14; Mo 0.91 5.14 -2.14; Mo 0.00 7.71 -2.14; Mo 5.45 0.00 -2.14; Mo 4.54 2.57 -2.14; Mo 3.64 5.14 -2.14; Mo 2.73 7.71 -2.14; Mo 8.18 0.00 -2.14; Mo 7.27 2.57 -2.14; Mo 6.36 5.14 -2.14; Mo 5.45 7.71 -2.14; Mo 0.91 1.28 0.00; Mo 0.00 3.86 0.00; Mo -0.91 6.43 0.00; Mo -1.82 9.00 0.00; Mo 3.64 1.29 0.00; Mo 2.73 3.86 0.00; Mo 1.82 6.43 0.00; Mo 0.91 9.00 0.00; Mo 6.36 1.29 0.00; Mo 5.45 3.86 0.00; Mo 4.54 6.43 0.00; Mo 3.64 9.00 0.00; Mo 9.09 1.29 0.00; Mo 8.18 3.86 0.00; Mo 7.27 6.43 0.00; Mo 6.36 9.00 0.00"}, "layers": [{"copies": 1, "per_nm²": 0.9, "each_further_copy_eV": {"rev-vdW-DF2": -1.18, "r²SCAN+rVV10": -1.34, "optB88-vdW": -1.24, "RPBE": -0.13, "range": "1.21 eV, 124% of their mean size (0.16 eV without RPBE)", "signs": "agree"}, "in_rev-vdW-DF2": {"copies_by_their_bonds": {"N to 1 Mo": 1}, "bonds_to_the_slab_Å": {"N–Mo": "2.41"}, "mean_bader_charge_e": -0.03, "work_function_eV": 3.87, "largest_move_of_a_slab_atom_Å": 0.16, "structure_Å": "C 5.52 5.31 3.07; N 5.32 3.93 2.56; C 6.35 3.07 3.17; C 3.99 3.47 3.04"}}, {"copies": 2, "per_nm²": 1.8, "each_further_copy_eV": {"rev-vdW-DF2": -1.01, "r²SCAN+rVV10": -1.14, "optB88-vdW": -1.1, "RPBE": 0.05, "range": "1.19 eV, 144% of their mean size (0.13 eV without RPBE)", "signs": "differ, but only by RPBE's"}, "mean_of_all_copies_eV": {"rev-vdW-DF2": -1.09, "r²SCAN+rVV10": -1.24, "optB88-vdW": -1.17, "RPBE": -0.04}, "in_rev-vdW-DF2": {"copies_by_their_bonds": {"N to 1 Mo": 2}, "bonds_to_the_slab_Å": {"N–Mo": "2.44"}, "to_the_nearest_other_copy_Å": "4.07", "mean_bader_charge_e": -0.06, "work_function_eV": 3.24, "largest_move_of_a_slab_atom_Å": 0.16, "structure_Å": "C 6.80 10.28 3.15; N 6.30 9.01 2.60; C 7.14 7.91 3.14; C 4.92 8.81 3.09; C 3.22 5.11 3.17; N 2.65 3.86 2.60; C 3.43 2.72 3.14; C 1.26 3.74 3.09"}}, {"copies": 3, "per_nm²": 2.7, "each_further_copy_eV": {"rev-vdW-DF2": -0.65, "r²SCAN+rVV10": -0.81, "optB88-vdW": -0.74, "RPBE": 0.67, "range": "1.48 eV, 206% of their mean size (0.16 eV without RPBE)", "signs": "differ, but only by RPBE's"}, "mean_of_all_copies_eV": {"rev-vdW-DF2": -0.95, "r²SCAN+rVV10": -1.1, "optB88-vdW": -1.03, "RPBE": 0.19}, "in_rev-vdW-DF2": {"copies_by_their_bonds": {"N to 1 Mo": 3}, "bonds_to_the_slab_Å": {"N–Mo": "2.48 to 2.52"}, "to_the_nearest_other_copy_Å": "3.30 to 3.89", "mean_bader_charge_e": -0.1, "work_function_eV": 2.71, "largest_move_of_a_slab_atom_Å": 0.18, "structure_Å": "C -1.27 7.21 2.95; N -1.29 8.64 2.59; C -2.34 9.31 3.36; C 0.01 9.22 2.98; C 8.62 3.22 2.89; N 8.61 1.78 2.58; C 9.67 1.14 3.38; C 7.30 1.24 3.00; C 3.16 5.65 3.12; N 4.38 6.33 2.65; C 4.37 7.70 3.19; C 5.55 5.62 3.21"}}, {"copies": 4, "per_nm²": 3.6, "each_further_copy_eV": {"rev-vdW-DF2": -0.25, "r²SCAN+rVV10": -0.34, "optB88-vdW": -0.42, "RPBE": 1.36, "range": "1.78 eV, 300% of their mean size (0.17 eV without RPBE)", "signs": "differ, but only by RPBE's"}, "mean_of_all_copies_eV": {"rev-vdW-DF2": -0.77, "r²SCAN+rVV10": -0.91, "optB88-vdW": -0.87, "RPBE": 0.49}, "in_rev-vdW-DF2": {"copies_by_their_bonds": {"N to 1 Mo": 4}, "bonds_to_the_slab_Å": {"N–Mo": "2.52 to 2.53"}, "to_the_nearest_other_copy_Å": "3.12", "mean_bader_charge_e": -0.09, "work_function_eV": 2.55, "largest_move_of_a_slab_atom_Å": 0.16, "structure_Å": "C 1.36 2.59 3.23; N 0.72 1.39 2.68; C -0.70 1.40 3.06; C 1.32 0.20 3.28; C 6.13 6.33 3.08; N 4.72 6.32 2.68; C 4.08 5.12 3.23; C 4.10 7.51 3.27; C -1.35 7.52 3.27; N -0.73 6.33 2.68; C 0.68 6.33 3.08; C -1.37 5.13 3.23; C 6.82 2.59 3.23; N 6.17 1.39 2.68; C 4.76 1.39 3.06; C 6.78 0.20 3.28"}}], "denser_layers": "With 5 copies PET-MAD's relaxations left no such layer: a copy rose out of contact with the slab (32 starts). DFT didn't try that count. So the last row is where the search ended, and a real layer may saturate before or after it.", "whether_the_methods_agree_on_further_copies": {"margin_eV": 0.05, "on_each_member's_sign": {"agree": 1, "disagree": 2, "too_close_to_tell": 1}, "on_each_pair's_order": {"agree": 6, "disagree": 0}}, "run_times": ["a search for a fragment's layers with the learned potential PET-MAD (129 atoms): 763 s on 16 vCPUs (AMD EPYC).", "anneals by molecular dynamics, and relaxations with a learned potential, and not DFT, 4 runs (77 to 116 atoms): 80 to 104 s each on one shared H100.", "relaxations with a learned potential, and not DFT, 4 runs (77 to 116 atoms): 1 s each on one shared H100.", "rev-vdW-DF2 relaxation of a slab in our DFT code, 16 runs (64 to 116 atoms): 29 to 318 s each on 16 vCPUs (AMD EPYC).", "rev-vdW-DF2 single point on a slab in our DFT code, with a search for lower electronic states, 6 runs (64 to 116 atoms): 20 to 389 s each on 16 vCPUs (AMD EPYC).", "r²SCAN+rVV10 single point on a slab in our DFT code, with a search for lower electronic states, 5 runs (64 to 116 atoms): 120 to 166 s each on 16 vCPUs (AMD EPYC).", "optB88-vdW single point on a slab in our DFT code, with a search for lower electronic states, 5 runs (64 to 116 atoms): 41 to 68 s each on 16 vCPUs (AMD EPYC).", "RPBE single point on a slab in our DFT code, with a search for lower electronic states, 5 runs (64 to 116 atoms): 35 to 45 s each on 16 vCPUs (AMD EPYC)."]}